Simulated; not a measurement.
{"material": "amorphous SiO₂/largely crystalline HfO₂ with an oxide layer of 75% Sc and 25% Ga", "family": "dipole layers between amorphous silica and largely crystalline hafnia", "design": {"dopant": "Ga", "codopant": "Sc", "share": 75}, "added_cations_1e14_per_cm2": {"Ga": 1.81, "Sc": 5.44}, "method": "Learned potentials made this structure. NEP89 quenched the two films, and PET-MAD relaxed them, and then, with every mass set to 25 u, melted the middle of the stack at 5000 K, held it at 3200 K for 4.5 ps, cooled it to 1400 K in 9 ps and then to 100 K, and relaxed it. r²SCAN at 500 eV (PAW, Γ point, dipole correction) then relaxed it for up to 12 steps, towards 0.12 eV/Å. Atoms tagged 0 stayed where the potentials put them, and those tagged 2 moved as one body. The undoped stacks' and crystalline oxides' values were calculated beforehand in the DFT code, with the same PAW files. A threshold shift is the vacuum step of a blank, which is the same stack with a layer of HfO₂, less this stack's.", "check_against_measurements": "This method missed its check: for six elements, differences between mean shifts were 0.32 V off, where 0.25 was allowed and predicting no change gives 0.44. That supports a large change's direction, and not its size. The other quantities are unchecked. No measured shift was compared for Ga. Measured with Sc alone, in other stacks: −0.05 V for a whole film of its oxide, with fixed charge taken out (Adachi et al., ECS Transactions 11(4), 157, 2007).", "limits": "There is no silicon channel, gate metal or fixed charge, and the layer was put at the interface by hand. The potentials have no explicit long-range electrostatics. PET-MAD's energies favour large dipoles more than r²SCAN's do, so it probably exaggerates differences between layers. The slab's free faces can set its gap. The melt's height is fixed by an assumed volume for each oxide, which the added thickness mostly repeats.", "note": "This is one small glass. Its step scatters from glass to glass by 0.6 to 1.2 V, depending on the layer, so only the mean of many is a prediction. A state's shares are as the DFT code divides it among the atoms, and another division would give other shares.", "zero_of_the_shifts": "The blank only adds HfO₂ to HfO₂, which should shift nothing, yet its vacuum step lies 0.26 ± 0.05 V from that of the stack with no layer, for an unknown cause. So the zero of these shifts is unsure by about that much, and those from the blank were mostly more negative than the measured ones. This layer's mean shift is negative from the blank and positive from the stack with no layer, so the calculation doesn't show which way it moves a threshold.", "threshold_shift_of_all_cells_V": {"mean": -0.206, "standard_error": 0.065, "cells": 125, "mean_from_the_stack_with_no_layer": 0.062}, "r2SCAN": {"vacuum_step_hafnia_less_silica_eV": -1.104, "slab_gap_eV": 4.149, "highest_filled_state_shares": {"Si": 0.02, "O": 0.93, "Hf": 0.03, "Sc": 0.02, "Ga": 0.0}, "lowest_empty_state_shares": {"Si": 0.01, "O": 0.24, "Hf": 0.01, "Sc": 0.74, "Ga": 0.01}, "threshold_shift_V": -0.679, "largest_force_left_eV_per_angstrom": 0.078, "dopants": {"Ga": {"effective_coordination_number": 3.91, "oxygen_bond_angstrom": 1.864, "share_of_its_oxygens_on_Si": 0.75, "share_of_its_oxygens_on_Hf": 0.0}, "Sc": {"effective_coordination_number": 4.3, "oxygen_bond_angstrom": 2.046, "share_of_its_oxygens_on_Si": 0.6, "share_of_its_oxygens_on_Hf": 0.3}}, "Si_O_Si_bridges": 40, "oxygens_on_one_Si": 17, "O_O_bonds": 0}, "structure_from_the_learned_potentials": {"cell_angstrom": [10.5, 10.5, 29.0], "elements": "Si Si Si O O Si O Si O O O O O Si O Si O Si O O O Si O O Si O O O O O Si Si Si O Si Si O Si O O O O Si O Si O O O O O Si Si O O O Si Si O O O Si O O Si O O O O O O O O O O Hf O Hf Hf Hf O O Hf O O O O O O Hf Hf O Hf Hf O O Hf Hf O O Hf Hf Hf O O O Hf O Hf O Hf Hf O O O O O Hf O O Hf O O O O O O O O O O Hf O O O O O Hf O O Hf O O O Hf O O O O Sc O O O O Sc O Sc O Sc Ga O O Ga Sc Sc", "tags": "01111111100001010101110111110010001100111110011111000000000100001001011121112222112112211221212212122121211122121112112211112121121122212122222111111111111111111111", "positions_angstrom": [[6.223, 4.49, 6.715], [5.655, 4.221, 9.662], [8.205, 2.727, 10.682], [2.36, 4.476, 11.648], [9.468, 7.4, 13.424], [2.648, 4.955, 10.131], [1.255, 4.75, 9.342], [9.585, 3.174, 15.751], [8.217, 2.445, 15.016], [4.187, 0.811, 6.064], [7.568, 8.087, 6.166], [6.368, 3.982, 8.243], [7.666, 4.291, 5.967], [3.621, 7.638, 11.04], [9.73, 7.758, 7.647], [3.395, 3.876, 12.746], [4.166, 2.169, 8.259], [7.548, 2.835, 13.532], [9.373, 4.705, 7.902], [8.418, 2.362, 12.246], [3.358, 2.292, 12.915], [0.266, 7.92, 12.686], [4.89, 8.663, 6.52], [7.279, 7.376, 11.35], [2.933, 4.351, 15.753], [5.92, 5.763, 10.17], [2.913, 4.824, 14.094], [6.99, 10.128, 11.076], [3.679, 10.112, 8.358], [10.27, 10.38, 7.375], [7.424, 0.079, 9.576], [9.988, 9.17, 8.389], [6.169, 7.696, 6.975], [6.127, 0.39, 8.54], [6.304, 7.336, 10.073], [1.858, 1.6, 16.033], [9.416, 6.224, 5.618], [9.2, 7.764, 6.112], [9.482, 3.617, 10.211], [3.096, 6.526, 9.993], [0.228, 9.407, 11.847], [7.598, 5.77, 16.171], [1.116, 8.716, 10.625], [8.571, 9.499, 9.066], [10.389, 3.931, 8.914], [5.077, 8.261, 10.648], [8.236, 1.476, 9.686], [6.688, 3.399, 10.639], [2.678, 8.932, 11.002], [2.752, 9.196, 18.03], [9.216, 4.729, 6.271], [3.746, 9.859, 6.738], [6.428, 7.874, 8.599], [5.076, 3.48, 6.11], [2.205, 9.547, 6.197], [0.645, 10.102, 6.042], [0.906, 2.618, 6.372], [0.977, 9.071, 9.009], [0.717, 1.18, 5.57], [4.033, 4.168, 9.689], [3.995, 2.358, 6.638], [5.842, 6.102, 6.677], [2.51, 2.918, 6.246], [4.596, 0.791, 9.021], [4.541, 1.051, 10.599], [0.59, 2.769, 7.992], [10.373, 3.712, 5.695], [0.706, 7.206, 11.21], [10.183, 8.895, 5.346], [4.023, 6.957, 12.456], [4.884, 4.352, 12.469], [0.367, 2.19, 15.76], [9.73, 4.722, 21.831], [4.333, 0.901, 19.719], [7.896, 4.988, 18.074], [1.58, 5.052, 16.23], [0.981, 0.588, 22.124], [6.23, 8.496, 23.221], [2.726, 3.249, 23.224], [6.23, 9.97, 21.832], [6.188, 3.79, 18.013], [9.643, 2.244, 19.505], [6.229, 1.997, 21.639], [1.053, 0.87, 19.994], [4.535, 8.698, 19.777], [4.478, 1.953, 23.596], [0.98, 1.958, 23.596], [6.332, 1.078, 17.899], [6.282, 2.347, 19.502], [9.729, 3.251, 23.224], [2.731, 9.972, 21.838], [9.743, 7.465, 19.501], [6.226, 3.248, 23.223], [8.05, 3.446, 19.635], [0.98, 7.206, 23.597], [9.733, 8.5, 23.225], [4.618, 10.084, 18.172], [2.73, 2.0, 21.638], [6.259, 8.95, 17.971], [4.479, 0.586, 22.123], [4.477, 5.834, 22.117], [8.084, 10.063, 18.134], [6.233, 7.246, 21.634], [4.533, 6.158, 20.063], [7.975, 1.953, 23.595], [0.904, 10.086, 18.385], [5.993, 6.352, 17.961], [2.681, 2.311, 19.485], [7.98, 7.203, 23.59], [0.979, 5.839, 22.121], [6.264, 7.59, 19.56], [0.976, 4.4, 23.65], [6.512, 7.044, 13.969], [0.807, 3.416, 19.437], [1.562, 7.868, 13.693], [4.478, 4.394, 23.645], [1.151, 5.073, 18.223], [1.016, 6.163, 20.002], [9.736, 2.002, 21.64], [2.73, 8.498, 23.223], [9.751, 0.863, 18.074], [4.734, 10.472, 16.121], [3.965, 7.63, 15.21], [7.934, 0.871, 19.948], [7.978, 4.395, 23.646], [7.908, 6.121, 19.868], [9.732, 9.972, 21.837], [8.046, 8.638, 19.707], [6.201, 1.898, 13.624], [6.229, 4.72, 21.831], [2.776, 7.668, 19.593], [9.82, 8.847, 17.912], [4.481, 7.201, 23.59], [2.728, 7.249, 21.637], [9.74, 7.252, 21.638], [2.82, 6.306, 18.172], [7.978, 5.834, 22.119], [0.968, 8.666, 19.826], [2.726, 4.722, 21.835], [7.979, 0.584, 22.124], [4.482, 9.643, 23.648], [7.978, 9.644, 23.649], [0.982, 9.648, 23.654], [4.49, 4.898, 18.458], [7.786, 10.238, 16.131], [7.435, 4.47, 13.41], [4.489, 3.384, 19.876], [2.015, 0.202, 15.281], [6.18, 5.751, 12.475], [4.841, 10.024, 13.195], [2.111, 1.267, 17.657], [2.843, 3.757, 18.06], [9.798, 5.989, 18.074], [5.699, 6.588, 15.888], [9.797, 4.472, 14.852], [6.411, 8.911, 12.467], [2.953, 2.736, 15.621], [3.571, 9.611, 14.802], [2.945, 6.745, 13.964], [9.203, 3.481, 17.317], [4.378, 4.989, 16.214], [4.77, 1.233, 12.413], [8.579, 5.931, 14.46], [6.506, 1.022, 15.814]]}, "structure_after_r2SCAN": {"cell_angstrom": [10.5, 10.5, 29.0], "elements": "Si Si Si O O Si O Si O O O O O Si O Si O Si O O O Si O O Si O O O O O Si Si Si O Si Si O Si O O O O Si O Si O O O O O Si Si O O O Si Si O O O Si O O Si O O O O O O O O O O Hf O Hf Hf Hf O O Hf O O O O O O Hf Hf O Hf Hf O O Hf Hf O O Hf Hf Hf O O O Hf O Hf O Hf Hf O O O O O Hf O O Hf O O O O O O O O O O Hf O O O O O Hf O O Hf O O O Hf O O O O Sc O O O O Sc O Sc O Sc Ga O O Ga Sc Sc", "tags": "01111111100001010101110111110010001100111110011111000000000100001001011121112222112112211221212212122121211122121112112211112121121122212122222111111111111111111111", "positions_angstrom": [[6.223, 4.49, 6.715], [5.62, 4.23, 9.647], [8.181, 2.757, 10.665], [2.263, 4.473, 11.581], [9.33, 7.752, 13.417], [2.611, 4.978, 10.092], [1.23, 4.797, 9.279], [9.452, 3.452, 15.621], [8.078, 2.698, 14.968], [4.187, 0.811, 6.064], [7.568, 8.087, 6.166], [6.368, 3.982, 8.243], [7.666, 4.291, 5.967], [3.568, 7.654, 11.035], [9.73, 7.758, 7.647], [3.273, 3.923, 12.728], [4.166, 2.169, 8.259], [7.452, 3.01, 13.46], [9.373, 4.705, 7.902], [8.377, 2.458, 12.247], [3.245, 2.327, 12.884], [0.175, 8.166, 12.696], [4.89, 8.663, 6.52], [7.261, 7.39, 11.343], [2.778, 4.523, 15.767], [5.871, 5.777, 10.154], [2.799, 4.915, 14.025], [6.978, 10.15, 11.056], [3.679, 10.112, 8.358], [10.27, 10.38, 7.375], [7.428, 0.091, 9.568], [9.988, 9.17, 8.389], [6.169, 7.696, 6.975], [6.127, 0.39, 8.54], [6.295, 7.345, 10.072], [1.698, 1.82, 15.848], [9.416, 6.224, 5.618], [9.2, 7.764, 6.112], [9.475, 3.629, 10.207], [3.037, 6.557, 9.977], [0.244, 9.607, 11.8], [7.426, 5.999, 15.988], [1.102, 8.806, 10.632], [8.571, 9.499, 9.066], [10.389, 3.931, 8.914], [5.05, 8.231, 10.676], [8.234, 1.492, 9.688], [6.651, 3.399, 10.616], [2.671, 8.978, 10.99], [2.508, 9.506, 17.833], [9.216, 4.729, 6.271], [3.746, 9.859, 6.738], [6.428, 7.874, 8.599], [5.076, 3.48, 6.11], [2.205, 9.547, 6.197], [0.645, 10.102, 6.042], [0.906, 2.618, 6.372], [0.977, 9.071, 9.009], [0.717, 1.18, 5.57], [3.996, 4.204, 9.632], [3.995, 2.358, 6.638], [5.842, 6.102, 6.677], [2.51, 2.918, 6.246], [4.596, 0.791, 9.021], [4.519, 1.078, 10.583], [0.59, 2.769, 7.992], [10.373, 3.712, 5.695], [0.612, 7.349, 11.273], [10.183, 8.895, 5.346], [3.868, 6.959, 12.46], [4.771, 4.353, 12.386], [0.227, 2.461, 15.612], [9.505, 5.146, 21.614], [4.126, 1.288, 19.533], [7.714, 5.338, 17.916], [1.43, 5.398, 15.996], [0.756, 1.011, 21.907], [6.005, 8.92, 23.004], [2.501, 3.673, 23.006], [6.005, 10.394, 21.615], [6.001, 4.158, 17.852], [9.456, 2.627, 19.272], [6.004, 2.421, 21.421], [0.825, 1.274, 19.774], [4.293, 9.08, 19.586], [4.253, 2.377, 23.379], [0.754, 2.382, 23.379], [6.081, 1.435, 17.674], [6.068, 2.708, 19.284], [9.504, 3.675, 23.006], [2.506, 10.396, 21.62], [9.521, 7.853, 19.293], [6.001, 3.672, 23.006], [7.86, 3.823, 19.44], [0.754, 7.63, 23.38], [9.508, 8.924, 23.008], [4.363, 10.441, 17.995], [2.505, 2.424, 21.421], [6.012, 9.322, 17.794], [4.254, 1.01, 21.906], [4.252, 6.258, 21.9], [7.86, 10.42, 17.924], [6.008, 7.67, 21.417], [4.32, 6.559, 19.844], [7.75, 2.377, 23.377], [0.678, 10.431, 18.186], [5.821, 6.702, 17.773], [2.468, 2.685, 19.249], [7.755, 7.627, 23.373], [0.754, 6.263, 21.903], [6.034, 7.98, 19.356], [0.75, 4.824, 23.433], [6.381, 7.233, 13.838], [0.658, 3.806, 19.203], [1.478, 8.089, 13.703], [4.253, 4.818, 23.427], [0.898, 5.447, 17.97], [0.786, 6.552, 19.767], [9.51, 2.426, 21.423], [2.505, 8.922, 23.006], [9.526, 1.22, 17.867], [4.462, 10.717, 15.943], [3.818, 7.836, 15.113], [7.709, 1.278, 19.72], [7.753, 4.819, 23.429], [7.706, 6.514, 19.666], [9.507, 10.396, 21.619], [7.822, 9.028, 19.501], [6.1, 2.075, 13.542], [6.004, 5.144, 21.614], [2.538, 8.028, 19.375], [9.6, 9.207, 17.704], [4.256, 7.625, 23.373], [2.503, 7.673, 21.419], [9.515, 7.676, 21.42], [2.597, 6.626, 17.98], [7.753, 6.258, 21.902], [0.732, 9.06, 19.647], [2.501, 5.146, 21.618], [7.754, 1.008, 21.906], [4.256, 10.067, 23.431], [7.753, 10.068, 23.432], [0.757, 10.072, 23.436], [4.294, 5.274, 18.26], [7.539, 10.481, 15.938], [7.311, 4.632, 13.288], [4.224, 3.775, 19.643], [1.791, 0.399, 15.145], [5.968, 5.84, 12.413], [4.802, 10.126, 13.161], [1.958, 1.557, 17.486], [2.674, 4.088, 17.677], [9.586, 6.391, 17.847], [5.549, 6.86, 15.734], [9.655, 4.723, 14.682], [6.389, 8.972, 12.476], [2.824, 2.919, 15.468], [3.335, 9.76, 14.631], [2.757, 6.825, 13.98], [9.146, 3.85, 17.193], [4.239, 5.264, 16.063], [4.693, 1.328, 12.373], [8.429, 6.173, 14.297], [6.213, 1.229, 15.595]]}, "run_times": ["melt and quench of 2 cells with the learned potential PET-MAD, 64 runs (164 atoms): 4,152 to 5,146 s each on 4 vCPUs (AMD EPYC).", "r²SCAN relaxation, 127 runs (164 atoms): 97 to 1,127 s each on 16 vCPUs (AMD EPYC, Intel Xeon).", "HSE06 single point, 4 runs (164 atoms): 407 to 981 s each on 16 vCPUs (AMD EPYC, Intel Xeon)."]}